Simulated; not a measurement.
{"formula": "Hf2ZrAu4Sn4", "space_group": "I-42m", "property": "band gap under pressure", "method": {"name": "r²SCAN, from cells of slightly less and more volume with the shape and atoms relaxed, at 0 K", "program": "dft", "known_error": "In our tests of r²SCAN on nine mostly stiff crystals without moments, the gap's dE/d ln V was on average 1.0 eV from the measured one and its dE/dP 7 meV per GPa, though a soft crystal's error per GPa can be many times that."}, "notes": ["The slopes leave out spin–orbit coupling, which can change them.", "The remaining notes are on the crystal's structure and ground state.", "In an intermetallic compound, boride, carbide or silicide of a transition metal, the gap in r²SCAN can be too wide as well as too narrow."], "caution": "Some of these results are doubtful; see the notes after them.", "structure": {"cell": {"a": 6.439, "c": 12.78}, "sites": [["Hf", "4d", 0, 0.5, 0.25], ["Zr", "2a", 0, 0, 0], ["Au", "8i", 0.2393, 0.2393, 0.129], ["Sn", "4c", 0, 0.5, 0], ["Sn", "4e", 0, 0, 0.2655]], "relaxed_in": "r²SCAN", "starting_structure": "a calculated one from the Open Quantum Materials Database"}, "values": {"gap_slope_with_pressure_meV_per_GPa": 8.1, "gap_slope_with_log_volume_eV": -0.86, "least_direct_gap_slope_with_log_volume_eV": -0.23, "hydrostatic_bulk_modulus_GPa": 105}, "ground_state": {"method": "r²SCAN", "program": "dft", "energy_above_hull_meV_per_atom": 2, "band_gap_eV": 0.52, "band_gap_with_spin_orbit_eV": 0.55, "magnetic_order": "none"}, "notes_on_the_results": {"notes": ["With 2% less and more volume (steps of 0.02 in ln V), and the shape and atoms relaxed, the pressure changes by +2.21 and −2.01 GPa, which is a bulk modulus of 105 GPa. Each 1% of volume changes a by 0.32% and c by 0.36%.", "The r²SCAN gap changes by +17 meV when squeezed and by −17 meV when stretched, so dE/d ln V is −0.86 eV and dE/dP is 8.1 meV per GPa.", "The least direct gap changes by +3 meV when squeezed and by −6 meV when stretched, so its dE/d ln V is −0.23 eV and its dE/dP is 2.2 meV per GPa. The two sides differ, so that slope is rough.", "A slope of under 1 eV in the volume is within the method's error, so even its sign is unsure."]}, "run_times": {"this_property": ["r²SCAN relaxation in a fixed cell, 5 runs (11 atoms, 147 k-points): from 6 s (2 steps) to 27 s (4 steps) on 16 vCPUs, summing to 66 s.", "r²SCAN single point with band energies, 3 runs (11 atoms, 5×5×5 k-mesh, bands at 33 k-points): 47 to 48 s each on 4 vCPUs (Intel Xeon), summing to 2.4 min.", "Together these used 27 vCPU-minutes."]}}